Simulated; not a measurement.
{"formula": "La4Ga2P", "space_group": "C2/m", "property": "magnetic ground state among collinear orders", "method": {"name": "r²SCAN", "program": "dft", "known_error": "On metals with no moment on V to Ni or in an f shell in our tests, it told rightly whether a magnet has a net moment or is an antiferromagnet in 4 of 7, gave moments to 7 of 18 that have no magnetic order, and made weak magnets' moments several times too large. Its competing phases and elements may have used any of our builds. Put on one zero, their energies agreed within 0.13 meV per atom in nine of ten, but about one magnetic run in fifty ended in another state."}, "notes": ["The moments are spins alone, and a site's is that within a sphere whose radius is about 0.4 of its atom's shortest bond.", "A label such as La1 counts that element's sites, in the structure's order.", "The polarisation is averaged over about 0.1 eV.", "r²SCAN can give a metal moments that are too large, or that the real one lacks, and can choose the wrong order."], "caution": "Some of these results are doubtful; see the notes after them.", "structure": {"cell": {"a": 12.905, "b": 4.417, "c": 9.049, "beta": 124.99}, "sites": [["La", "4i", 0.0888, 0, 0.3784], ["La", "4i", 0.3232, 0, 0.9146], ["Ga", "4i", 0.389, 0, 0.3418], ["P", "2a", 0, 0, 0]], "relaxed_in": "r²SCAN", "starting_structure": "a calculated one from the Alexandria database"}, "values": {"magnetic_order": "ferromagnetic", "kind_of_order_is_decided_in_this_method": false, "net_moment_μB_per_formula_unit": 1.45, "magnetisation_T": 0.08, "site_moments_μB": {"La1": 0.13, "La2": 0.08}, "spin_polarisation_at_fermi_level_percent": 28, "list_of_orders": [{"order": "parallel spins", "energy_meV_per_magnetic_atom": 0}, {"order": "no moments", "energy_meV_per_magnetic_atom": 27}]}, "ground_state": {"method": "r²SCAN", "program": "dft", "energy_above_hull_meV_per_atom": 71}, "notes_on_the_results": {"notes": ["By their coarse meshes of k-points, the list's energies can be several meV off.", "The magnetic order is undecided, since a rougher run with opposed spins, which are slight within the atomic spheres, ended near or below parallel spins and wasn't followed up. The values are for the lowest of the other states.", "No state is clearly lower than this one, of those found from seven collinear starts. The list's distances and energies, per La, are from rougher runs with fewer k-points, on the structure relaxed from parallel spins. With the two compared states relaxed and with the full k-points, the best other state lies 17.8 meV per La higher. Most of the moment lies outside the spheres of the atoms that count as magnetic, so these energies aren't couplings between those atoms' spins. One rougher run, whose opposed spins are slight within the atomic spheres, ended 1.9 meV per La above parallel spins, and isn't counted among the other states. So parallel spins may lead by less or not at all."]}}